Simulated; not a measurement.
{"material": "amorphous SiO₂/largely crystalline HfO₂ with an oxide layer of 50% Dy and 50% Ga", "family": "dipole layers between amorphous silica and largely crystalline hafnia", "design": {"dopant": "Ga", "codopant": "Dy", "share": 50}, "added_cations_1e14_per_cm2": {"Dy": 3.63, "Ga": 3.63}, "method": "Learned potentials made this structure. NEP89 quenched the two films, and PET-MAD relaxed them, and then, with every mass set to 25 u, melted the middle of the stack at 5000 K, held it at 3200 K for 4.5 ps, cooled it to 1400 K in 9 ps and then to 100 K, and relaxed it. r²SCAN in our DFT code at 500 eV (PAW, Γ point, dipole correction) then relaxed it for up to 12 steps, towards 0.12 eV/Å. Atoms tagged 0 stayed where the potentials put them, and those tagged 2 moved as one body. The undoped stacks' and crystalline oxides' values were calculated beforehand in our DFT code, with the same PAW files. A threshold shift is the vacuum step of a blank, which is the same stack with a layer of HfO₂, less this stack's. The learned potential is poor for open 4f shells, so it melted Y in place of Dy, and only the DFT relaxation tells the two apart. There Dy is trivalent, with its 4f electrons held in the core, so their levels are left out of the gap.", "check_against_measurements": "This method missed its check: for six elements, differences between mean shifts were 0.32 V off, where 0.25 was allowed and predicting no change gives 0.44. That supports a large change's direction, and not its size. The other quantities are unchecked. Measured with Dy alone, in other stacks: about −0.25 V from a 1 nm cap, of which an unknown share reached the interface (Van Elshocht et al., Journal of Vacuum Science and Technology B 27, 209, 2009). No measured shift was compared for Ga.", "limits": "There is no silicon channel, gate metal or fixed charge, and the layer was put at the interface by hand. The potentials have no explicit long-range electrostatics. PET-MAD's energies favour large dipoles more than r²SCAN's do, so it probably exaggerates differences between layers. The slab's free faces can set its gap. The melt's height is fixed by an assumed volume for each oxide, which the added thickness mostly repeats.", "note": "This is one small glass. Its step scatters from glass to glass by 0.6 to 1.2 V, depending on the layer, so only the mean of many is a prediction. A state's shares are as our DFT code divides it among the atoms, and another division would give other shares.", "caution": "Some of these results are doubtful; see the notes after them.", "zero_of_the_shifts": "The blank only adds HfO₂ to HfO₂, which should shift nothing, yet its vacuum step lies 0.26 ± 0.05 V from that of the stack with no layer, for an unknown cause. So the zero of these shifts is unsure by about that much, and those from the blank were mostly more negative than the measured ones. This layer's mean shift is negative from the blank and positive from the stack with no layer, so the calculation doesn't show which way it moves a threshold.", "threshold_shift_of_all_cells_V": {"mean": -0.204, "standard_error": 0.069, "cells": 127, "mean_from_the_stack_with_no_layer": 0.061}, "r2SCAN": {"vacuum_step_hafnia_less_silica_eV": -1.336, "slab_gap_eV": 4.421, "highest_filled_state_shares": {"O": 0.95, "Si": 0.0, "Hf": 0.04, "Dy": 0.01, "Ga": 0.01}, "lowest_empty_state_shares": {"O": 0.39, "Si": 0.0, "Hf": 0.6, "Dy": 0.0, "Ga": 0.0}, "threshold_shift_V": -0.092, "largest_force_left_eV_per_angstrom": 0.119, "dopants": {"Dy": {"effective_coordination_number": 5.99, "oxygen_bond_angstrom": 2.302, "share_of_its_oxygens_on_Si": 0.32, "share_of_its_oxygens_on_Hf": 0.68}, "Ga": {"effective_coordination_number": 4.11, "oxygen_bond_angstrom": 1.856, "share_of_its_oxygens_on_Si": 0.31, "share_of_its_oxygens_on_Hf": 0.62}}, "Si_O_Si_bridges": 42, "oxygens_on_one_Si": 12, "O_O_bonds": 0}, "structure_from_the_learned_potentials": {"cell_angstrom": [10.5, 10.5, 29.0], "elements": "O Si Si Si O O O Si O O O Si Si O Si O Si Si Si O Si O O Si O O O Si Si O O O O O Si O O Si O O Si O O O O Si O O Si O O O O Si O Si O O O Si Si O O Si O O O O O O O O O O O O O O O Hf O O O Hf O O O Hf O O Hf O Hf O O O O Hf O O O Hf O O Hf O O Hf Hf Hf O O O Hf O Hf O O O O O Hf Hf Hf Hf O O O Hf Hf O O Hf O O O Hf Hf Hf O Hf O O O Dy O O O Ga O O Ga Dy Dy O Dy O Ga O O O O Ga O", "tags": "00111100000110111001000110100110001110100111110011010100111110001101111012212111111212121221211121122221122121122121221212122111122212221121222111111111111111111111", "positions_angstrom": [[3.377, 3.662, 6.111], [4.443, 4.417, 7.095], [7.38, 6.874, 9.068], [4.25, 3.601, 12.871], [9.249, 6.145, 14.07], [0.042, 2.41, 12.26], [4.053, 10.207, 8.56], [3.452, 9.07, 7.557], [10.32, 10.194, 5.924], [0.429, 7.787, 7.208], [9.6, 4.135, 7.422], [5.925, 7.773, 14.322], [4.537, 10.114, 10.18], [0.727, 4.237, 5.467], [5.847, 4.883, 15.077], [5.832, 0.621, 10.314], [9.59, 8.525, 10.144], [1.226, 7.245, 8.556], [0.24, 4.218, 8.541], [3.045, 4.647, 13.13], [5.361, 7.169, 7.039], [0.87, 9.965, 8.379], [9.397, 2.346, 5.434], [6.283, 8.003, 11.392], [8.899, 1.203, 13.928], [4.699, 8.564, 6.653], [7.17, 9.366, 11.648], [9.644, 3.925, 5.835], [10.428, 0.563, 9.054], [6.07, 0.687, 13.064], [0.849, 1.33, 10.095], [4.219, 6.012, 6.972], [7.773, 5.666, 8.067], [6.551, 6.678, 6.047], [0.744, 2.746, 10.821], [4.624, 3.493, 11.289], [10.227, 3.7, 9.972], [0.819, 9.331, 6.879], [3.758, 2.243, 13.682], [2.749, 7.837, 8.394], [1.814, 3.294, 6.314], [8.597, 7.918, 9.006], [0.211, 8.45, 13.996], [5.038, 9.125, 14.455], [7.454, 4.793, 15.288], [2.531, 5.939, 12.244], [6.019, 4.172, 6.702], [0.948, 5.666, 8.652], [6.814, 0.465, 11.607], [8.026, 1.55, 11.512], [9.992, 1.498, 7.801], [9.401, 10.144, 9.915], [1.41, 1.772, 5.903], [3.578, 4.159, 10.193], [2.364, 9.515, 6.428], [7.235, 5.285, 6.557], [2.921, 7.283, 13.062], [2.214, 3.366, 10.649], [0.577, 7.914, 9.878], [8.935, 2.235, 12.685], [8.805, 4.595, 14.371], [4.112, 3.984, 8.619], [5.928, 7.349, 8.567], [10.37, 1.303, 6.22], [7.032, 6.754, 10.648], [3.638, 0.03, 11.51], [1.483, 3.366, 7.912], [5.912, 7.294, 12.789], [4.99, 8.59, 10.591], [8.421, 3.732, 13.043], [3.274, 5.686, 10.759], [8.346, 4.826, 5.441], [2.204, 4.192, 16.61], [3.458, 5.408, 21.749], [10.457, 0.157, 21.746], [6.873, 1.691, 17.849], [6.957, 7.936, 21.559], [7.068, 4.425, 18.023], [1.505, 7.126, 15.967], [3.461, 8.166, 19.407], [8.774, 4.134, 19.816], [1.693, 1.556, 19.842], [3.564, 6.632, 17.898], [10.458, 3.934, 23.134], [0.291, 9.81, 18.063], [8.706, 2.64, 23.506], [8.712, 1.643, 19.886], [1.708, 1.271, 22.028], [1.801, 4.125, 19.406], [5.207, 7.893, 23.514], [3.458, 3.933, 23.131], [3.325, 9.78, 18.01], [5.209, 1.27, 22.028], [1.567, 6.84, 19.533], [5.005, 4.138, 19.377], [2.389, 9.896, 14.318], [3.456, 2.682, 21.545], [5.171, 0.397, 18.06], [5.204, 1.558, 19.863], [1.711, 5.081, 23.565], [3.458, 0.155, 21.743], [8.708, 6.526, 22.046], [1.707, 2.64, 23.499], [10.018, 7.133, 17.731], [1.587, 5.938, 17.595], [8.708, 10.337, 23.562], [10.458, 5.41, 21.753], [6.922, 8.304, 19.374], [10.457, 9.19, 23.141], [3.518, 2.573, 15.919], [4.94, 4.229, 16.268], [5.208, 2.639, 23.5], [10.45, 2.686, 21.547], [8.666, 5.591, 18.424], [5.208, 5.08, 23.564], [10.469, 8.3, 19.455], [10.449, 7.937, 21.56], [8.705, 7.894, 23.521], [4.898, 0.991, 15.816], [6.956, 2.684, 21.546], [10.34, 2.072, 17.717], [8.707, 1.273, 22.031], [6.988, 2.907, 19.412], [5.21, 6.522, 22.042], [6.959, 3.932, 23.134], [8.641, 9.313, 19.522], [5.258, 6.805, 19.854], [1.623, 1.849, 15.57], [4.044, 0.177, 13.465], [3.458, 9.189, 23.138], [6.96, 5.409, 21.751], [1.709, 10.336, 23.559], [10.489, 3.096, 19.445], [5.207, 10.335, 23.56], [1.705, 7.894, 23.513], [8.71, 5.082, 23.566], [5.368, 5.642, 18.111], [3.384, 2.979, 19.53], [6.958, 9.188, 23.14], [9.926, 3.808, 15.167], [1.708, 6.523, 22.042], [6.959, 0.155, 21.746], [3.455, 7.933, 21.557], [6.734, 9.687, 17.487], [6.981, 10.481, 15.146], [5.54, 4.141, 13.685], [9.279, 8.056, 11.635], [9.155, 10.041, 15.902], [1.805, 0.077, 18.722], [0.925, 5.866, 12.125], [7.378, 8.292, 14.83], [0.568, 3.226, 16.425], [8.792, 0.392, 18.016], [0.294, 0.317, 14.645], [5.208, 9.346, 19.552], [9.398, 7.848, 15.698], [1.786, 9.237, 20.035], [2.042, 8.051, 14.465], [3.576, 1.956, 17.815], [7.022, 6.911, 17.882], [10.382, 4.637, 17.821], [8.707, 6.836, 19.97], [10.222, 7.051, 12.745], [5.44, 6.472, 15.187]]}, "structure_after_r2SCAN": {"cell_angstrom": [10.5, 10.5, 29.0], "elements": "O Si Si Si O O O Si O O O Si Si O Si O Si Si Si O Si O O Si O O O Si Si O O O O O Si O O Si O O Si O O O O Si O O Si O O O O Si O Si O O O Si Si O O Si O O O O O O O O O O O O O O O Hf O O O Hf O O O Hf O O Hf O Hf O O O O Hf O O O Hf O O Hf O O Hf Hf Hf O O O Hf O Hf O O O O O Hf Hf Hf Hf O O O Hf Hf O O Hf O O O Hf Hf Hf O Hf O O O Dy O O O Ga O O Ga Dy Dy O Dy O Ga O O O O Ga O", "tags": "00111100000110111001000110100110001110100111110011010100111110001101111012212111111212121221211121122221122121122121221212122111122212221121222111111111111111111111", "positions_angstrom": [[3.377, 3.662, 6.111], [4.443, 4.417, 7.095], [7.389, 6.894, 9.044], [4.468, 3.836, 12.753], [9.464, 6.323, 14.011], [0.148, 2.362, 12.239], [4.053, 10.207, 8.56], [3.452, 9.07, 7.557], [10.32, 10.194, 5.924], [0.429, 7.787, 7.208], [9.6, 4.135, 7.422], [6.177, 7.991, 14.288], [4.607, 10.199, 10.152], [0.727, 4.237, 5.467], [6.121, 5.053, 14.906], [5.923, 0.696, 10.161], [9.57, 8.531, 10.098], [1.226, 7.245, 8.556], [0.24, 4.218, 8.541], [3.265, 4.872, 13.05], [5.361, 7.169, 7.039], [0.87, 9.965, 8.379], [9.397, 2.346, 5.434], [6.392, 8.114, 11.348], [8.838, 1.456, 13.801], [4.699, 8.564, 6.653], [7.292, 9.487, 11.505], [9.644, 3.925, 5.835], [10.428, 0.563, 9.054], [6.236, 0.825, 12.898], [0.902, 1.327, 10.058], [4.219, 6.012, 6.972], [7.773, 5.666, 8.067], [6.551, 6.678, 6.047], [0.847, 2.738, 10.796], [4.771, 3.651, 11.177], [10.292, 3.689, 9.991], [0.819, 9.331, 6.879], [4.003, 2.485, 13.555], [2.749, 7.837, 8.394], [1.814, 3.294, 6.314], [8.586, 7.965, 8.93], [0.391, 8.705, 13.698], [5.229, 9.297, 14.418], [7.708, 4.837, 15.101], [2.662, 6.098, 12.132], [6.019, 4.172, 6.702], [0.948, 5.666, 8.652], [6.932, 0.585, 11.432], [8.125, 1.709, 11.316], [9.992, 1.498, 7.801], [9.409, 10.16, 9.921], [1.41, 1.772, 5.903], [3.62, 4.219, 10.157], [2.364, 9.515, 6.428], [7.235, 5.285, 6.557], [3.062, 7.496, 12.834], [2.313, 3.367, 10.68], [0.567, 7.926, 9.865], [8.978, 2.414, 12.52], [9.039, 4.754, 14.154], [4.112, 3.984, 8.619], [5.928, 7.349, 8.567], [10.37, 1.303, 6.22], [7.063, 6.806, 10.623], [3.784, 0.184, 11.491], [1.483, 3.366, 7.912], [6.093, 7.453, 12.782], [5.075, 8.682, 10.579], [8.634, 3.984, 12.759], [3.302, 5.762, 10.626], [8.346, 4.826, 5.441], [2.429, 4.467, 16.357], [3.696, 5.729, 21.459], [10.695, 0.478, 21.456], [7.101, 2.004, 17.547], [7.195, 8.256, 21.269], [7.282, 4.754, 17.764], [1.656, 7.394, 15.707], [3.69, 8.475, 19.125], [9.004, 4.456, 19.53], [1.924, 1.868, 19.564], [3.778, 6.94, 17.611], [10.696, 4.255, 22.845], [0.535, 10.104, 17.801], [8.944, 2.962, 23.216], [8.944, 1.969, 19.598], [1.946, 1.592, 21.738], [2.014, 4.452, 19.11], [5.445, 8.214, 23.224], [3.696, 4.254, 22.841], [3.558, 10.065, 17.734], [5.447, 1.591, 21.739], [1.815, 7.15, 19.275], [5.2, 4.472, 19.052], [2.538, 10.144, 14.181], [3.694, 3.003, 21.255], [5.397, 0.687, 17.816], [5.451, 1.887, 19.579], [1.949, 5.402, 23.275], [3.696, 0.476, 21.453], [8.946, 6.847, 21.756], [1.945, 2.961, 23.209], [10.285, 7.418, 17.506], [1.806, 6.229, 17.35], [8.946, 10.658, 23.272], [10.696, 5.731, 21.463], [7.172, 8.631, 19.092], [10.695, 9.511, 22.851], [3.704, 2.845, 15.707], [5.157, 4.402, 16.038], [5.446, 2.96, 23.211], [10.688, 3.007, 21.258], [8.893, 5.904, 18.153], [5.446, 5.4, 23.274], [10.711, 8.619, 19.193], [10.687, 8.258, 21.27], [8.943, 8.215, 23.231], [5.08, 1.207, 15.573], [7.194, 3.004, 21.256], [10.587, 2.35, 17.467], [8.945, 1.594, 21.741], [7.202, 3.216, 19.108], [5.448, 6.843, 21.752], [7.197, 4.254, 22.844], [8.894, 9.637, 19.261], [5.502, 7.129, 19.549], [1.83, 2.097, 15.324], [4.262, 0.392, 13.457], [3.696, 9.51, 22.848], [7.198, 5.73, 21.461], [1.947, 10.657, 23.27], [10.706, 3.406, 19.172], [5.445, 10.656, 23.27], [1.943, 8.215, 23.223], [8.948, 5.402, 23.276], [5.601, 5.993, 17.8], [3.605, 3.314, 19.251], [7.196, 9.509, 22.85], [10.166, 3.858, 14.821], [1.946, 6.844, 21.753], [7.197, 0.476, 21.456], [3.693, 8.254, 21.267], [7.0, 9.993, 17.267], [7.228, 10.749, 14.968], [5.79, 4.429, 13.463], [9.234, 7.998, 11.557], [9.452, 10.344, 15.649], [2.046, 0.39, 18.441], [1.061, 5.961, 12.077], [7.635, 8.56, 14.693], [0.795, 3.501, 16.17], [9.042, 0.7, 17.753], [0.462, 0.688, 14.3], [5.439, 9.666, 19.292], [9.701, 8.168, 15.497], [2.035, 9.556, 19.773], [2.203, 8.318, 14.213], [3.788, 2.212, 17.585], [7.286, 7.241, 17.605], [10.584, 4.92, 17.487], [8.938, 7.157, 19.692], [10.382, 7.192, 12.626], [5.799, 6.654, 15.188]]}, "notes_on_the_results": {"known_limit": "Where our DFT code holds a lanthanide's 4f shell in the core, it uses pslibrary's PAW files with an added f projector. That projector was set by agreement with VASP, so a repeat in VASP isn't wholly independent. "}, "run_times": ["melt and quench of 2 cells with the learned potential PET-MAD, 64 runs (164 atoms): 2,379 to 7,115 s each on 4 vCPUs (AMD EPYC, Intel Xeon).", "r²SCAN relaxation in our DFT code, 128 runs (164 atoms): 133 to 1,207 s each on 16 vCPUs (AMD EPYC, Intel Xeon).", "HSE06 single point in our DFT code, 4 runs (164 atoms): 446 to 975 s each on 16 vCPUs (AMD EPYC, Intel Xeon)."]}